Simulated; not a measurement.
{"formula": "FeSb2S4", "space_group": "Pnma", "property": "relaxed structure and ground state", "method": {"name": "r²SCAN0", "program": "dft", "in_general": "The crystal is relaxed with density functional theory in a plane-wave PAW code, using r²SCAN0, a hybrid of r²SCAN with a quarter of exact exchange, with spin. DFT starts from a learned potential's guess (PET-MAD or PET-OMat) where that lies near the starting structure, and from the starting structure too where the guess goes far. A few collinear magnetic orders are tried wherever a moment survives, and the relaxation keeps the starting symmetry unless such an order lowers it. All this is at 0 K, for perfectly ordered crystals, without zero-point energy, spin–orbit coupling, a Hubbard U or long-range dispersion forces. Here r²SCAN relaxes each crystal first and searches its magnetic orders. r²SCAN0 then relaxes it again on a coarser k-mesh, and its energy is corrected to the usual mesh by the change that r²SCAN shows between the two. In HSE06, where we tested it, that leaves an error of about 2 meV per atom in an insulator, and up to 20 in a metal. Where both functionals give a crystal no moments and a gap of over 0.15 eV, and r²SCAN shows that the coarser mesh displaces its structure, that is corrected in the same way."}, "caution": "Some of these results are doubtful; see the notes after them.", "structure": {"cell": {"a": 11.732, "b": 3.747, "c": 14.66}, "sites": [["Fe", "4c", 0.1795, 0.25, 0.1612], ["Sb", "4c", 0.0421, 0.25, 0.6236], ["Sb", "4c", 0.3541, 0.25, 0.4438], ["S", "4c", 0.0692, 0.25, 0.309], ["S", "4c", 0.2012, 0.25, 0.7257], ["S", "4c", 0.2725, 0.25, 0.0033], ["S", "4c", 0.4479, 0.25, 0.593]], "relaxed_in": "r²SCAN0", "starting_structure": "a measured one from the Crystallography Open Database", "before_relaxation": {"space_group": "Pnma", "cell": {"a": 11.401, "b": 3.758, "c": 14.148}, "sites": [["Fe", "4c", 0.1834, 0.25, 0.1652], ["Sb", "4c", 0.0388, 0.25, 0.6145], ["Sb", "4c", 0.3554, 0.25, 0.4371], ["S", "4c", 0.078, 0.25, 0.3158], ["S", "4c", 0.1955, 0.25, 0.7298], ["S", "4c", 0.2764, 0.25, 0.0055], ["S", "4c", 0.4506, 0.25, 0.5954]]}}, "values": {"volume_Å3_per_atom": 23.01, "density_g_per_cm3": 4.41, "formation_energy_eV_per_atom": -0.497, "band_gap_eV": 2.85, "magnetic_order": "antiferromagnetic", "net_spin_moment_μB_per_formula_unit": 0.0, "largest_atomic_spin_moment_μB": 3.61}, "measured": ["Measured at an unlisted temperature: a = 11.401 Å, b = 3.758 Å and c = 14.148 Å (Lemoine et al., Acta Crystallographica C, 1991; COD 9011372). The relaxed volume is 6.3% larger. In the measured cell, the relaxed fractional coordinates put every atom within 0.14 Å of its measured place."], "notes_on_the_results": {"notes": ["Relaxed FeSb₂S₄: space group Pnma, 28 atoms in the primitive cell, 23.01 Å³ per atom, 4.41 g/cm³", "Neighbours: Fe has 6 S (3 at 2.52, 1 at 2.56 and 2 at 2.60 Å) [FeS₆ octahedron, angles 84 to 96°]. Sb1 has 3 S (1 at 2.39 and 2 at 2.49 Å) [SbS₃ trigonal pyramid]. Sb2 has 5 S (1 at 2.45, 2 at 2.54 and 2 at 3.03 Å). S1 and S3 have 2 Sb at 2.49 to 2.54 Å and 1 Fe at 2.52 to 2.56 Å. S2 has 1 Sb at 2.39 Å and 2 Fe at 2.52 Å. S4 has 3 Sb (1 at 2.45 and 2 at 3.03 Å) and 2 Fe at 2.60 Å. The shortest Fe–Sb distance is 3.72 Å, Fe–Fe 3.75 Å and Sb–Sb 3.75 Å.", "The strongest bonds, judged by their lengths, form layers, and the shortest contact between those is Sb–S at 3.03 Å.", "Formation energy: −0.497 eV per atom, from ferromagnetic bcc Fe (space group Im-3m), rhombohedral Sb (space group R-3m) and orthorhombic S₈ (space group Fddd).", "Magnetism: antiferromagnetic, with no net moment. Spins are opposed in all of the Fe–Fe pairs at 3.75 Å. The moments within atomic spheres, whose radii are about 0.4 of each atom's shortest bond and so grow with it, are Fe ±3.61 μB. r²SCAN searched the magnetic orders from 11 collinear starts, and its best with opposed spins was then relaxed in r²SCAN0, as were parallel spins. In r²SCAN0 it lies 4.6 meV per Fe below them. In r²SCAN itself, the best order with opposed spins lies 30 meV per Fe below parallel spins.", "r²SCAN had relaxed the crystal to 22.35 Å³ per atom.", "Band gap (r²SCAN0): 2.85 eV on the run's own k-mesh. The search for edges between its points didn't find this state of the orbitals again, so the gap may be smaller."], "on_the_method": {"caveats": ["The search for edges between its points didn't find this state of the orbitals again, so the gap may be smaller."]}}, "run_times": {"this_calculation": ["The learned potential PET-OMat, first guess at the structure, which DFT may not use (28 atoms): 8 s on 4 vCPUs (Intel Xeon).", "r²SCAN single point, 5 runs: from 11 s (28 atoms, 24 k-points, light settings) to 46 s (56 atoms, 2 k-points, spin-polarised) on 4 vCPUs, summing to 2.6 min.", "r²SCAN single point, 15 runs (spin-polarised): from 8 s (28 atoms, 24 k-points, light settings) to 70 s (56 atoms, 36 k-points) on 16 vCPUs, summing to 6.4 min.", "r²SCAN relaxation, 4 runs (spin-polarised): from 27 s (28 atoms, 72 k-points, 2 steps) to 75 s (56 atoms, 16 k-points, 8 steps) on 16 vCPUs (AMD EPYC), summing to 3.3 min.", "r²SCAN0 single point, 3 runs (56 atoms, spin-polarised): from 76 s (2 k-points) to 4.1 min (4 k-points) on 32 vCPUs (Intel Xeon), summing to 7.1 min.", "r²SCAN0 single point (28 atoms, 4 k-points, spin-polarised): 38 s on 16 vCPUs (AMD EPYC).", "PBEsol+U single point, 6 runs (spin-polarised): from 13 s (28 atoms, 6 k-points) to 46 s (56 atoms, 4 k-points) on 4 vCPUs, summing to 2.7 min.", "PBEsol+U search for the lowest filling of the orbitals, 2 runs (56 atoms, 4 k-points, spin-polarised, light settings): 98 s to 3.4 min each on 16 vCPUs (AMD EPYC).", "PBEsol+U search for the lowest filling of the orbitals (28 atoms, 6 k-points, spin-polarised, light settings): 1.7 min on 4 vCPUs (AMD EPYC).", "r²SCAN0 single point, 2 runs (56 atoms, 2 k-points, spin-polarised): 21 to 26 min each on 32 vCPUs (Intel Xeon).", "r²SCAN0 single point (28 atoms, 4 k-points, spin-polarised): 3.6 min on 16 vCPUs (AMD EPYC).", "r²SCAN0 relaxation (28 atoms, 4 k-points, spin-polarised, 8 steps): 4.6 min on 16 vCPUs (AMD EPYC).", "r²SCAN0 relaxation, 2 runs (56 atoms, 2 k-points, spin-polarised): 8.9 min (6 steps) and 10 min (9 steps) on 32 vCPUs (Intel Xeon).", "r²SCAN single point with band energies, 2 runs (56 atoms, 36 k-points, spin-polarised): 78 s (bands at 21 k-points) and 2.2 min (bands at 64 k-points) on 16 vCPUs (AMD EPYC).", "r²SCAN0 single point with band energies (56 atoms, 4 k-points, bands at 2 k-points, spin-polarised): 7.4 min on 32 vCPUs (Intel Xeon).", "Together these used 50 vCPU-hours."]}}